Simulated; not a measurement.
{"formula": "BiB3O6", "space_group": "C2", "property": "the elastic constants, and the bulk, shear and Young's moduli", "method": {"name": "small strains, starting from the crystal as relaxed in r²SCAN", "program": "VASP 6.6.1", "run_in": "r²SCAN", "as_run": ["VASP strained the relaxed crystal, in r²SCAN."], "by_quantity": ["bulk modulus: r²SCAN, Hill's mean"], "in_general": "The cell is strained slightly along each independent direction, its atoms are relaxed, and the elastic constants are read from the stresses, in the ground state's own method and magnetic order. The moduli are Hill's means for a dense polycrystal at 0 K. They say how a perfect crystal gives at first, and nothing of when it yields or breaks. Our DFT code, VASP or ABINIT gives the forces and stresses, and our own scripts fit the constants to them. Outside our DFT code they also relax the atoms, and they correct VASP's stress for its cutoff."}, "notes": ["VASP strained the relaxed crystal, in r²SCAN."], "caution": "Some of these results are doubtful; see the notes after them.", "values": {"bulk_modulus_in_GPa": 52, "shear_modulus_in_GPa": 32, "Young's_modulus_in_GPa": 79}, "structure": {"cell": {"a": 7.095, "b": 5.064, "c": 6.546, "beta": 105.17}, "sites": [["Bi", "2a", 0, 0, 0], ["B", "2b", 0, 0.7126, 0.5], ["B", "4c", 0.2484, 0.5572, 0.3052], ["O", "4c", 0.0928, 0.888, 0.683], ["O", "4c", 0.1475, 0.5464, 0.4517], ["O", "4c", 0.2085, 0.7021, 0.123]], "relaxed_in": "r²SCAN", "starting_structure": "a measured one from the Crystallography Open Database"}, "notes_on_the_results": {"notes": ["Elastic constants in GPa (atoms relaxed under strains of about 1%, x along a and y in the plane of a and b): C₁₁ = 215, C₁₂ = 67.3, C₁₃ = 66.3, C₂₂ = 45.8, C₂₃ = 10.3, C₃₃ = 132, C₄₄ = 14.5, C₅₅ = 80.4, C₆₆ = 72.7, C₁₅ = −61.5, C₂₅ = 9.7, C₃₅ = −60.0, C₄₆ = −7.7.", "A polycrystal, by Hill's mean: bulk modulus 51.8 GPa, shear modulus 31.8 GPa, Young's modulus 79.1 GPa, Poisson's ratio 0.25. The crystal is so anisotropic that the mean is only a rough guide, since Reuss's and Voigt's bounds put the bulk modulus between 28.0 and 75.6 GPa and the shear modulus between 13.4 and 50.1 GPa."]}, "run_times": {"this_calculation": ["The learned potential PET-OMat, finite-difference Hessian to precondition DFT's relaxation, 9 runs (10 atoms): 6 to 10 s each on 4 vCPUs (AMD EPYC), summing to 58 s.", "VASP, r²SCAN relaxation in a fixed cell for the elastic constants, 9 runs (10 atoms, 192 k-points): from 61 s (3 steps) to 6.7 min (5 steps) on 16 vCPUs, summing to 30 min.", "Together these used 8.0 vCPU-hours."]}}